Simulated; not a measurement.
{"formula": "WS2", "space_group": "P6_3/mmc", "property": "point defect", "of": {"defect": "interstitial Mg"}, "method": {"name": "HSE06 supercell at one k-point, with the atoms relaxed from where r²SCAN+rVV10 left them after a search in PBEsol, and corrected for its size, with r²SCAN+rVV10's changes of energy in a larger supercell of 114 atoms", "program": "VASP 6.6.1, with our DFT code for the band gap and the permittivities, and pydefect 0.10.1 for the correction", "known_error": "This sort of defect wasn't checked systematically, but donors' levels deeper than 0.1 eV were 0.3 eV from measured ones on average, and anion vacancies' 0.5 eV; those tests had no larger supercell and no relaxation in the hybrid. This method failed a later check on impurities of many sorts, though it would have passed without the cases in Ge. It missed 11 of 52 measured levels, and we allowed at most a fifth. With each missed one put at a band edge, it was off by 17% of the gap on average, and a guess of mid-gap by 24%. That leaves out 54 more, which it hadn't settled or hadn't been run for. Of the 33 in hosts other than Ge it missed 2, and was off by 9%, against that guess's 24%."}, "notes": ["Charges from +2 to 0 were calculated, in a supercell of 54 atoms whose images lie 9.5 Å apart. There, at one mean-value k-point, away from Γ, VASP relaxed eight defect structures with PBEsol, and then, with r²SCAN+rVV10, the best at each charge that the defect held. A relaxation stops, often at its first step in the second functional, once it is predicted to gain under 4 meV more in the first or 8 meV in the second, and that gain is counted. One that runs out of steps may have up to 50 meV left. The size correction (after Kumagai and Oba) uses a static permittivity of 5.4 to 13.3 by axis.", "Only its likeliest places were calculated, so a lower one may have been missed. Only the nearest neighbours are listed, so longer bonds may be left out.", "The remaining notes are on the crystal's structure and ground state.", "The gap in r²SCAN+rVV10 is typically 20 to 30% too narrow, by our tests."], "caution": "Some of these results are doubtful; see the notes after them.", "values": {"host_band_gap_eV": 1.59, "stable_charges": [2, 1, 0], "further_charges_may_be_stable": true, "transition_levels": [{"charges": "+2/+1", "above_valence_band_eV": null, "below_conduction_band_eV": null}, {"charges": "+1/0", "above_valence_band_eV": null, "below_conduction_band_eV": null}]}, "structure": {"cell": {"a": 3.17, "c": 12.492}, "sites": [["W", "2c", "1/3", "2/3", 0.25], ["S", "4f", "1/3", "2/3", 0.6249]], "relaxed_in": "r²SCAN+rVV10", "starting_structure": "a measured one from the Crystallography Open Database"}, "ground_state": {"method": "r²SCAN+rVV10", "program": "our DFT code", "energy_above_hull_meV_per_atom": 0, "magnetic_order": "none"}, "notes_on_the_results": {"notes": ["VASP then relaxed the perfect cell and three of the defect's structures in HSE06, on the same lattice but without dispersion forces. The perfect cell's atoms moved by up to 0.02 Å, which gained 0.13 eV, and the defect's structures were given the same moves beforehand. The valence-band top is the perfect cell's highest level, moved by r²SCAN's step from its k-point to the true top. The gap of 1.59 eV is HSE06's by our DFT code on r²SCAN's structure, plus the 0.01 eV by which relaxing widened it at the cell's k-point. These values leave out spin–orbit coupling, which narrows the ground state's gap by 0.05 eV.", "A carrier is widely spread in the hybrid. In so small a cell its exchange with itself and the size correction then make its level too deep, so that isn't settled.", "With r²SCAN+rVV10, VASP also relaxed the states that are stable or nearly so in a larger supercell, of 114 atoms whose images lie 13.8 Å apart, and corrected them likewise. That changed their energies by +0.28 eV at +2, +0.01 eV at +1 and −0.15 eV at 0. HSE06 wasn't run in that cell, and its energies at those charges are given the same changes. A still larger cell might move a level by up to as much again, either way.", "As the Fermi level rises through the gap, the defect's charge goes from +2 to +1, then 0. (+2/+1) isn't settled, and came out 1.16 eV above the valence-band top and 0.43 eV below the conduction-band bottom. (+1/0) isn't settled, and came out 1.39 eV above the valence-band top and 0.19 eV below the conduction-band bottom. No negative state was found to be stable in the gap.", "Counting from the valence-band top, the study from r²SCAN+rVV10's energies, in HSE06's gap of 1.58 eV on r²SCAN's structure, has (+2/+1) at 1.23 eV; (+1/0) at 1.46 eV.", "At a charge of +2, it has 6 S at 2.49 Å. At a charge of +1, with one unpaired electron, it has 6 S at 2.49 Å. At a charge of 0, it has 6 S at 2.49 Å.", "The defect's own relaxation in HSE06 gained 0.01 eV at +2, 0.01 eV at +1 and 0.01 eV at 0. At a charge of +1 and 0 a carrier has a wide orbital, which in so small a cell gains up to 0.13 eV too much by exchange with itself, so it may be bound that much less.", "The following capture's numbers are only for information, and aren't settled, since its level isn't. At a charge of +1 the defect can capture a hole from the valence-band top, which frees 1.16 eV. The atoms then move, by 1.1 amu^½ Å in mass-weighted distance, and give 0.02 eV to phonons, so the emission peaks at 1.14 eV. They relax too little within the cell for the phonons' energy to be told from noise, but by a classical estimate the band is 0.08 eV wide at half its height at 300 K. As it came, that energy is 29 meV, for a Huang–Rhys factor of 0.7, which is only for information. The two states' parabolas cross 15.2 eV up, which is the classical barrier to capture without light. Any error in HSE06's gap passes into these energies.", "No run was made at a negative charge, since the search stops where PBEsol shows no level of the defect's own for more electrons, so such a state isn't ruled out.", "The functionals r²SCAN+rVV10, HSE06 and DD-RSH-CAM agree that this defect can turn positive (a donor level), and that it is stable at a charge of +2, +1 and 0. A level counts here however deep it is, and needn't dope the crystal. Further charges may be stable in each. No level has a value in two of them. These results aren't independent: each hybrid starts from r²SCAN+rVV10's structures and spins and tries no other charge, and r²SCAN+rVV10 takes HSE06's band edges.", "Across a series of dopants between the atoms in this crystal, r²SCAN+rVV10, HSE06 and DD-RSH-CAM only partly agree on the trend of the levels that all three give as values. Among 6 dopants, 10 pairs of those levels have the same charges and lie at least 5% of the gap apart in some functional, and all three put 7 of these pairs in the same order. That leaves out any level that one of them doesn't settle, on which they may agree less. On whether a dopant can turn positive, negative, both or neither anywhere in the gap, they agree for 10 of the 11 whose stable charges all three give."]}, "run_times": {"this_property": ["Our DFT code, r²SCAN single point, 2 runs (6 atoms): 5 s (98 k-points) and 5 s (432 k-points) on 4 vCPUs (AMD EPYC).", "Our DFT code, r²SCAN single point with band energies, 4 runs (6 atoms): from 4 s (98 k-points, bands at 7 k-points) to 5 s (98 k-points, bands at 21 k-points) on 4 vCPUs (AMD EPYC), summing to 18 s.", "Our DFT code, HSE06 single point with band energies (6 atoms, 243 k-points, bands at 4 k-points): 33 s on 16 vCPUs (AMD EPYC).", "Our DFT code, r²SCAN DFPT Γ-point phonons, permittivity and Born charges with their ground state (6 atoms, 243 k-points, further k-points of its own for the field's response): 18 s on 16 vCPUs (AMD EPYC).", "pydefect, finite-size charge corrections, 13 runs: 2 to 3 s each on 4 vCPUs (AMD EPYC), summing to 28 s.", "Its runs, timed or not, include those on the perfect crystal, and the semilocal search for the defect's structures."]}}